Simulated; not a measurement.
{"formula": "K2CoF4", "space_group": "C2/m", "property": "a calculation that gave no result", "of": {"calculation": "a core-hole calculation", "settings": {"element": "F"}}, "method": {"name": "a core-hole calculation in r²SCAN, for the crystal as relaxed in r²SCAN+U (U = 2.3 eV on Co)", "program": "VASP 6.6.1"}, "notes": ["The remaining notes are on the crystal's structure and ground state.", "In our tests on five chlorides and bromides, the gap in r²SCAN with a U was up to 1.5 eV too narrow. We have tested no fluoride, whose gap may be several eV too narrow.", "r²SCAN+U can choose the wrong magnetic order, or give one to a crystal that really has none.", "With a U, an order of the d orbitals can distort a crystal far more than it really does."], "structure": {"cell": {"a": 5.738, "b": 5.749, "c": 7.132, "beta": 113.69}, "sites": [["K", "4i", 0.3528, 0, 0.7103], ["Co", "2a", 0, 0, 0], ["F", "4e", 0.25, 0.25, 0], ["F", "4i", 0.1527, 0, 0.3111]], "relaxed_in": "r²SCAN+U (U = 2.3 eV on Co)", "starting_structure": "a calculated one from the Materials Project"}, "ground_state": {"method": "r²SCAN+U", "program": "our DFT code", "energy_above_hull_meV_per_atom": 0, "magnetic_order": "antiferromagnetic"}, "notes_on_the_results": {"notes": ["The electrons did not reach self-consistency.", "The remaining notes are on the crystal's structure and ground state.", "The crystal's structure is within 0.1 Å of space group I4/mmm.", "The crystal's relaxation began in space group I4/mmm with 7 atoms in the primitive cell, and didn't keep that symmetry."]}, "run_times": {"this_calculation": ["VASP, r²SCAN ground state with its core levels (14 atoms, 192 k-points, spin-polarised): 9.2 min on 16 vCPUs (AMD EPYC).", "VASP, r²SCAN ΔSCF core-level binding energy from a ground state and a core-hole run, with its SCF unconverged (84 atoms, 8 k-points, spin-polarised): 6.1 h on 16 vCPUs (Intel Xeon).", "Together these used 100 vCPU-hours."]}}